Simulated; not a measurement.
{"formula": "Sc8GaS4", "space_group": "I4/m", "property": "relaxed structure and formation energy", "method": {"name": "r²SCAN", "program": "dft", "known_error": "On compounds other than oxides and halides in our tests, it missed measured formation enthalpies by 0.06 eV per atom and volumes by 1.6% on average. Its competing phases and elements may have used any of our builds. Put on one zero, their energies agreed within 0.13 meV per atom in nine of ten, but about one magnetic run in fifty ended in another state."}, "notes": ["A learned potential took the relaxation's first steps, and DFT finished it. No distortion of lower symmetry was looked for, except any that an order of spins or orbitals brings, so the crystal may be unstable against one.", "The hull is built from a list of measured and predicted phases of these elements, in the same method. Most of those were relaxed by a learned potential and then loosely by DFT, which in a few left the potential's cell as it was.", "In our tests the cohesive energies of 22 transition metals missed by 0.4 eV per atom on average, and a compound carries its elements' errors in proportion.", "The states at the Fermi level are averaged over about 0.1 eV.", "A label such as Sc1 counts that element's sites, in the structure's order.", "The formation energy is relative to hcp Sc (ferromagnetic in r²SCAN, unlike the real metal; the moments lower that metal by about 40 meV per Sc atom), α-Ga and orthorhombic S₈.", "Our list of phases has no other structure of this formula, so none was compared."], "structure": {"cell": {"a": 12.053, "c": 3.594}, "sites": [["Sc", "8h", 0.049, 0.345, 0], ["Sc", "8h", 0.3402, 0.3781, 0], ["Ga", "2a", 0, 0, 0], ["S", "8h", 0.1553, 0.6932, 0]], "relaxed_in": "r²SCAN", "before_relaxation": {"source": "a calculated one from the Alexandria database", "space_group": "I4/m", "cell": {"a": 12.084, "c": 3.593}, "sites": [["Sc", "8h", 0.0484, 0.3444, 0], ["Sc", "8h", 0.3397, 0.3769, 0], ["Ga", "2a", 0, 0, 0], ["S", "8h", 0.1557, 0.6924, 0]]}}, "values": {"formation_energy_eV_per_atom": -1.331, "energy_above_hull_meV_per_atom": 110, "cohesive_energy_eV_per_atom": 4.94, "band_gap_eV": 0.0, "states_at_fermi_level_per_eV_per_atom": 0.46, "unenhanced_sommerfeld_coefficient_mJ_per_K2_per_mol_of_atoms": 1.09, "density_g_per_cm3": 3.55, "volume_Å3_per_atom": 20.08, "magnetic_order": "none", "dimensions_of_bonding": 3, "is_polar": false, "nearest_neighbours_Å": {"Sc–S": 2.5, "Sc–Ga": 3.02}, "neighbours": {"Sc1": "3 S (2 at 2.50 and 1 at 2.51 Å) and 11 Sc at 3.30 to 3.59 Å", "Sc2": "3 S (2 at 2.56 and 1 at 2.72 Å), 2 Ga at 3.02 Å and 9 Sc at 3.43 to 3.59 Å", "Ga": "8 Sc at 3.02 Å [cube]", "S": "6 Sc at 2.50 to 2.72 Å [SSc₆ octahedron, angles 83 to 105°]"}, "shortest_distances_of_other_pairs_Å": {"Ga–Ga": 3.59}, "lowest_mixture_of_other_formulas": [{"formula": "Sc6GaS4", "space_group": "Cmcm", "share_of_atoms": 0.846, "formation_energy_eV_per_atom": -1.703, "structure_is_from": "Alexandria"}, {"formula": "Sc", "share_of_atoms": 0.154}], "energy_above_that_mixture_meV_per_atom": 110}, "notes_on_the_results": {"notes": ["Through its 3 S, Sc1 shares an edge with 1 Sc, and corners with 13 Sc (Sc–S–Sc 83 to 171°). Through its 3 S, Sc2 shares edges with 3 Sc, and corners with 9 Sc (Sc–S–Sc 84 to 171°). That count leaves out Ga.", "No lower state came from starting with parallel or opposed spins."]}, "run_times": {"relaxation_and_ground_state": ["The learned potential PET-MAD, first guess at the structure, which DFT may not use (13 atoms): 11 s on 4 vCPUs (AMD EPYC).", "r²SCAN single point, 7 runs (13 atoms): from 10 s (192 k-points, light settings) to 35 s (135 k-points, spin-polarised, light settings) on 4 vCPUs, summing to 2.7 min.", "r²SCAN single point, 6 runs: from 9 s (13 atoms, 324 k-points) to 57 s (26 atoms, 96 k-points, spin-polarised, light settings) on 16 vCPUs, summing to 2.5 min.", "r²SCAN relaxation (13 atoms, 135 k-points, 6 steps): 13 s on 16 vCPUs (Intel Xeon).", "r²SCAN single point with band energies (13 atoms, 192 k-points, bands at 114 k-points): 23 s on 16 vCPUs (Intel Xeon).", "Together these used 61 vCPU-minutes."]}}